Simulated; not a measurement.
{"formula": "Fe2BP3O12", "space_group": "P6_3/m", "property": "relaxed structure and ground state", "method": {"name": "PBE", "program": "dft", "in_general": "The crystal is relaxed with density functional theory in a plane-wave PAW code, using PBE, a GGA functional, with spin. DFT starts from a learned potential's guess (PET-MAD or PET-OMat) where that lies near the starting structure, and from the starting structure too where the guess goes far. A few collinear magnetic orders are tried wherever a moment survives, and the relaxation keeps the starting symmetry unless such an order lowers it. All this is at 0 K, for perfectly ordered crystals, without zero-point energy, spin–orbit coupling, a Hubbard U or long-range dispersion forces."}, "values": {"volume_Å3_per_atom": 12.06, "density_g_per_cm3": 3.12, "formation_energy_eV_per_atom": -1.953, "band_gap_eV": 1.34, "least_direct_gap_eV": 1.37, "magnetic_order": "antiferromagnetic", "net_spin_moment_μB_per_formula_unit": 0.0, "largest_atomic_spin_moment_μB": 3.77}, "structure": {"cell": {"a": 8.157, "c": 7.536}, "sites": [["Fe", "4f", "1/3", "2/3", 0.0451], ["B", "2a", 0, 0, 0.25], ["P", "6h", 0.3607, 0.0442, 0.25], ["O", "6h", 0.0534, 0.1879, 0.25], ["O", "6h", 0.1271, 0.5203, 0.25], ["O", "12i", 0.1624, 0.7263, 0.5807]], "relaxed_in": "PBE", "starting_structure": "a measured one from the Crystallography Open Database", "before_relaxation": {"space_group": "P6_3/m", "cell": {"a": 8.031, "c": 7.409}, "sites": [["Fe", "4f", "1/3", "2/3", 0.0481], ["B", "2a", 0, 0, 0.25], ["P", "6h", 0.3604, 0.045, 0.25], ["O", "6h", 0.0571, 0.1904, 0.25], ["O", "6h", 0.1263, 0.5214, 0.25], ["O", "12i", 0.1624, 0.7282, 0.5797]]}}, "measured": ["Measured at an unlisted temperature: a = 8.031 Å and c = 7.409 Å (Zhang et al., Journal of Solid State Chemistry, 2010; COD 1563586). The relaxed volume is 4.9% larger. In the measured cell, the relaxed fractional coordinates put every atom within 0.03 Å of its measured place."], "notes_on_the_results": {"notes": ["Relaxed Fe₂BP₃O₁₂: space group P6_3/m, 36 atoms in the primitive cell, 12.06 Å³ per atom, 3.12 g/cm³", "Neighbours: Fe has 6 O (3 at 1.94 and 3 at 2.15 Å) [FeO₆ octahedron, uneven bonds, angles 74 to 98°]. B has 3 O at 1.37 Å. P has 4 O (2 at 1.53, 1 at 1.55 and 1 at 1.60 Å). O1 has 1 B at 1.37 Å and 1 P at 1.60 Å (B–O–P 139°). O2 has 1 P at 1.55 Å and 2 Fe at 2.15 Å. O3 has 1 P at 1.53 Å and 1 Fe at 1.94 Å (P–O–Fe 143°). The shortest Fe–Fe distance is 3.09 Å.", "Formation energy: −1.953 eV per atom, from ferromagnetic bcc Fe (space group Im-3m), α-rhombohedral B (space group R-3m), black P (space group Cmce; measured enthalpies usually start from red P or else from white P, which lies higher) and O₂ molecules.", "Magnetism: antiferromagnetic, with no net moment. Spins are opposed in all of the Fe–Fe pairs at 3.09 Å and in all at 4.45 Å. The spins form alternating (111) layers, 1.8 Å apart. The moments within atomic spheres, whose radii are about 0.4 of each atom's shortest bond and so grow with it, are Fe ±3.77, O3 ±0.10 μB.", "This is the lowest state found from 12 collinear starts. On the structure relaxed from parallel spins, rougher runs with fewer k-points give the states these energies in meV per Fe, by the share of Fe–Fe pairs that are opposed: this order (all at 3.08 Å, all at 4.45 Å and none at 4.76 Å), −46; all at 3.08 Å, all at 4.45 Å and 1/3 at 4.76 Å, −39; all at 3.08 Å, all at 4.45 Å and 2/3 at 4.76 Å, −32; none at 3.08 Å, all at 4.45 Å and half at 4.76 Å, −29; parallel, 0. With each relaxed and with the full k-points, this state lies 46 meV per Fe below parallel spins. The list leaves out further states, from −27 up.", "Band gap (PBE): 1.34 eV, indirect, from a point near k = (0.4, 0.2, 0.4) to Γ. The least direct gap is 1.37 eV, at A. Here k is in the reciprocal axes of the conventional cell."]}, "run_times": {"this_calculation": ["The learned potential PET-OMat, first guess at the structure, which DFT may not use (36 atoms): 12 s on 4 vCPUs (AMD EPYC).", "PBE single point, 7 runs (36 atoms): from 15 s (36 k-points, light settings) to 42 s (36 k-points, spin-polarised, light settings) on 4 vCPUs (AMD EPYC), summing to 3.6 min.", "PBE single point, 10 runs (spin-polarised): from 8 s (36 atoms, 5×5×5 k-mesh) to 84 s (36 atoms, 6×6×6 k-mesh) on 16 vCPUs, summing to 4.5 min.", "PBE relaxation, 2 runs (36 atoms, spin-polarised): 15 s (4×4×4 k-mesh, 8 steps) and 15 s (3×3×3 k-mesh, 5 steps) on 16 vCPUs (AMD EPYC).", "PBE single point with band energies, 2 runs (36 atoms, 5×5×5 k-mesh, spin-polarised): 16 s (bands at 40 k-points) and 44 s (bands at 52 k-points) on 16 vCPUs.", "Together these used 1.9 vCPU-hours."]}}